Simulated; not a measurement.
{"formula": "Li4Pu3HfS8", "space_group": "R-3m", "property": "magnetic ground state among collinear orders", "method": {"name": "r²SCAN", "program": "dft", "known_error": "On compounds of Ce, Yb and the actinides in our tests, it told rightly whether a magnet has a net moment or is an antiferromagnet in 29 of 41, and gave moments to 30 of 43 that have no magnetic order."}, "notes": ["The moments are spins alone, and a site's is that within a sphere whose radius is about 0.4 of its atom's shortest bond.", "A label such as S1 counts that element's sites, in the structure's order.", "The values with spin–orbit coupling rest on a further run, with no atom moved and the spins started along c. All the others leave it out. A small change in an actinide's spin doesn't show that the coupling matters little.", "The polarisation is averaged over about 0.1 eV.", "A partly filled 5f shell has several states in r²SCAN, and a calculation can end in one that is up to 0.1 eV per atom above the lowest, with another gap and another ranking of the magnetic orders. In our tests, r²SCAN's volumes for metals with moments on plutonium ran from 6% too small to 10% too large.", "The moments on plutonium are the spins alone, without the orbital moment, which opposes the spin and is usually as large or larger. The real moments on plutonium, and their order, may be quite different, and in many such metals they vanish. With five 5f electrons plutonium's real moment is about 1 μB at most, and with six it is zero, so a larger spin here doesn't mean a larger real moment.", "r²SCAN can give a metal moments that are too large, or that the real one lacks, and can choose the wrong order."], "caution": "Some of these results are doubtful; see the notes after them.", "structure": {"cell": {"a": 7.867, "c": 18.422}, "sites": [["Li", "3a", 0, 0, 0], ["Li", "9e", 0.5, 0, 0], ["Pu", "9d", 0.5, 0, 0.5], ["Hf", "3b", 0, 0, 0.5], ["S", "6c", 0, 0, 0.2533], ["S", "18h", 0.1545, 0.8455, 0.5819]], "relaxed_in": "r²SCAN", "starting_structure": "a calculated one from the Alexandria database"}, "values": {"magnetic_order": "ferromagnetic", "kind_of_order_is_decided_in_this_method": false, "net_moment_μB_per_formula_unit": 16.0, "magnetisation_T": 0.57, "site_moments_μB": {"Pu": 4.85, "Hf": 0.12, "S1": -0.06, "S2": -0.03}, "spin_polarisation_at_fermi_level_percent": 100, "whole_band_gap_of_the_insulating_spin_eV": 2.63, "with_spin_orbit": {"sizes_of_spin_moments_μB": {"Pu": 4.64}, "net_spin_moment_μB_per_formula_unit": 15.53}, "without_it_on_the_same_k_points": {"sizes_of_spin_moments_μB": {"Pu": 4.85}, "net_spin_moment_μB_per_formula_unit": 16.0}, "list_of_orders": [{"order": "spins opposed in none of the Pu–Pu pairs at 3.92 Å, all at 6.54 Å and none at 6.79 Å", "energy_meV_per_magnetic_atom": -41}, {"order": "spins opposed in 2/3 of the Pu–Pu pairs at 3.92 Å, 1/3 at 6.54 Å and 2/3 at 6.79 Å", "energy_meV_per_magnetic_atom": -4.2}, {"order": "parallel spins", "energy_meV_per_magnetic_atom": 0}, {"order": "spins opposed in 2/3 of the Pu–Pu pairs at 3.92 Å, 2/3 at 6.54 Å and 1/3 at 6.79 Å", "energy_meV_per_magnetic_atom": 5.4}]}, "ground_state": {"method": "r²SCAN", "program": "dft", "energy_above_hull_meV_per_atom": 56}, "notes_on_the_results": {"notes": ["By their coarse meshes of k-points, the list's energies can be several meV off.", "The magnetic order is undecided, since the lowest states are too close to rank with confidence. One of them has opposed spins and no net moment, and the values are for another.", "This is the lowest state found from six collinear starts. The list's distances and energies, per Pu, are from rougher runs with fewer k-points, on the structure relaxed from parallel spins. With the two compared states relaxed and with the full k-points, the best other state lies 2.7 meV per Pu higher. The list leaves out further states, from +6.1 up.", "The rougher runs and the final ones disagree by far more than their k-points explain, so they probably reached different fillings of the orbitals. So the differences from parallel spins in the list aren't couplings of the spins, and the order is in doubt.", "It is a half-metal, with its gap in the minority spin. DFT can miss strong correlation in the 5f bands of plutonium, so the real states at the Fermi level may be quite different.", "Spin–orbit coupling takes the ground state's density of states at the Fermi level from 0.50 to 0.71 per eV per atom. So large a change may come from a sharp peak, and is then unreliable."]}}